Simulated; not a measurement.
{"series": "Responses to fields and strains: Wurtzites with 9 Ca on cation sites and 3 anion vacancies, in a cell of 48 formula units, stress-free", "what_changes": "the host", "about": "These values are gathered from the members' own records, and the series may have further members that aren't given here. A pair of members is compared in the methods that have both. The methods disagree on it if two put it in opposite orders, each by more than any stated margin, and it's otherwise too close to tell if one is within that margin. Signs are counted likewise. A percentage is null where the mean size is within the margin. Agreement between methods doesn't show that they're right.", "quantities": [{"quantity": "the wurtzite phase's static permittivity along c", "methods_and_checks": [{"for": ["AlN", "Al0.75Sc0.25N", "Al0.67Sc0.33N"], "about": "DFT, for one domain at 0 K, from structures that the learned potential PET-MAD proposed. Each functional has its own relaxations. Against measurements, the static permittivity of stress-free cells in r²SCAN+rVV10 had errors of −35 to +15% (9 values) in AlN and its alloys."}, {"for": ["GaN"], "about": "DFT, for one domain at 0 K, from structures that the learned potential PET-MAD proposed. Each functional has its own relaxations. Against measurements, the static permittivity of stress-free cells in r²SCAN+rVV10 had errors of +0 to +1% (2 values) in GaN."}], "members": [{"member": "AlN", "r²SCAN+rVV10": 14.13, "r²SCAN": 14.23, "PBEsol": 15.11, "LDA": 15.04, "HSE06": 13.83}, {"member": "GaN", "note": "Its own record lists a doubt. In PBEsol and LDA the wurtzite phase's gap is under 0.6 eV, where a functional's error in the gap can weigh heavily on the responses.", "r²SCAN+rVV10": 12.45, "r²SCAN": 12.41, "PBEsol": 13.5, "LDA": 13.09, "HSE06": 11.66}, {"member": "Al0.75Sc0.25N", "r²SCAN+rVV10": 18.71, "r²SCAN": 18.71, "HSE06": 18.33}, {"member": "Al0.67Sc0.33N", "note": "No value in r²SCAN+rVV10. It had 1 of its 24 columns turn over."}], "agreement": {"margin": 0.05, "all methods": {"on_each_member's_sign": {"agree": 3, "disagree": 0}, "on_each_pair's_order": {"agree": 3, "disagree": 0}}, "r²SCAN against r²SCAN+rVV10": {"on_each_member's_sign": {"agree": 3, "disagree": 0}, "on_each_pair's_order": {"agree": 3, "disagree": 0}, "mean_difference": 0.02, "mean_absolute_difference_as_percent_of_the_mean_size": 0.3, "mean_absolute_difference_in_changes_between_members_as_percent_of_their_mean_size": 2.2}, "HSE06 against r²SCAN+rVV10": {"on_each_member's_sign": {"agree": 3, "disagree": 0}, "on_each_pair's_order": {"agree": 3, "disagree": 0}, "mean_difference": -0.49, "mean_absolute_difference_as_percent_of_the_mean_size": 3.2, "mean_absolute_difference_in_changes_between_members_as_percent_of_their_mean_size": 7.8}, "PBEsol against r²SCAN+rVV10": {"on_each_member's_sign": {"agree": 2, "disagree": 0}, "on_each_pair's_order": {"agree": 1, "disagree": 0}, "mean_difference": 1.01, "mean_absolute_difference_as_percent_of_the_mean_size": 7.6, "mean_absolute_difference_in_changes_between_members_as_percent_of_their_mean_size": 4.2}, "LDA against r²SCAN+rVV10": {"on_each_member's_sign": {"agree": 2, "disagree": 0}, "on_each_pair's_order": {"agree": 1, "disagree": 0}, "mean_difference": 0.775, "mean_absolute_difference_as_percent_of_the_mean_size": 5.8, "mean_absolute_difference_in_changes_between_members_as_percent_of_their_mean_size": 16.1}}}, {"quantity": "the wurtzite phase's e33, in C/m²", "methods_and_checks": [{"for": ["AlN", "Al0.75Sc0.25N", "Al0.67Sc0.33N"], "about": "DFT, for one domain at 0 K, from structures that the learned potential PET-MAD proposed. Each functional has its own relaxations. Against measurements, the constants e of stress-free cells in r²SCAN+rVV10 had errors of −13 to +24% (14 values) in AlN and its alloys."}, {"for": ["GaN"], "about": "DFT, for one domain at 0 K, from structures that the learned potential PET-MAD proposed. Each functional has its own relaxations. This quantity wasn't checked against measurements in GaN."}], "members": [{"member": "AlN", "r²SCAN+rVV10": 1.27, "r²SCAN": 1.21, "PBEsol": 1.32, "LDA": 1.23, "HSE06": 1.23}, {"member": "GaN", "note": "Its own record lists a doubt. In PBEsol and LDA the wurtzite phase's gap is under 0.6 eV, where a functional's error in the gap can weigh heavily on the responses.", "r²SCAN+rVV10": 1.13, "r²SCAN": 1.06, "PBEsol": 1.09, "LDA": 1.16, "HSE06": 1.08}, {"member": "Al0.75Sc0.25N", "r²SCAN+rVV10": 2.76, "r²SCAN": 2.57, "HSE06": 2.67}, {"member": "Al0.67Sc0.33N", "note": "No value in r²SCAN+rVV10. It had 1 of its 24 columns turn over."}], "agreement": {"margin": 0.015, "all methods": {"on_each_member's_sign": {"agree": 3, "disagree": 0}, "on_each_pair's_order": {"agree": 3, "disagree": 0}}, "r²SCAN against r²SCAN+rVV10": {"on_each_member's_sign": {"agree": 3, "disagree": 0}, "on_each_pair's_order": {"agree": 3, "disagree": 0}, "mean_difference": -0.107, "mean_absolute_difference_as_percent_of_the_mean_size": 6.2, "mean_absolute_difference_in_changes_between_members_as_percent_of_their_mean_size": 8.0}, "HSE06 against r²SCAN+rVV10": {"on_each_member's_sign": {"agree": 3, "disagree": 0}, "on_each_pair's_order": {"agree": 3, "disagree": 0}, "mean_difference": -0.06, "mean_absolute_difference_as_percent_of_the_mean_size": 3.5, "mean_absolute_difference_in_changes_between_members_as_percent_of_their_mean_size": 3.1}, "PBEsol against r²SCAN+rVV10": {"on_each_member's_sign": {"agree": 2, "disagree": 0}, "on_each_pair's_order": {"agree": 1, "disagree": 0}, "mean_difference": 0.005, "mean_absolute_difference_as_percent_of_the_mean_size": 3.7, "mean_absolute_difference_in_changes_between_members_as_percent_of_their_mean_size": 64.3}, "LDA against r²SCAN+rVV10": {"on_each_member's_sign": {"agree": 2, "disagree": 0}, "on_each_pair's_order": {"agree": 1, "disagree": 0}, "mean_difference": -0.005, "mean_absolute_difference_as_percent_of_the_mean_size": 2.9, "mean_absolute_difference_in_changes_between_members_as_percent_of_their_mean_size": 50.0}}}, {"quantity": "the wurtzite phase's d33 with its plane clamped, in pm/V", "methods_and_checks": [{"for": ["AlN", "Al0.75Sc0.25N", "Al0.67Sc0.33N"], "about": "DFT, for one domain at 0 K, from structures that the learned potential PET-MAD proposed. Each functional has its own relaxations. Against measurements, the constants d of stress-free cells in r²SCAN+rVV10 had errors of −22 to +28% (9 values) in AlN and its alloys."}, {"for": ["GaN"], "about": "DFT, for one domain at 0 K, from structures that the learned potential PET-MAD proposed. Each functional has its own relaxations. This quantity wasn't checked against measurements in GaN."}], "members": [{"member": "AlN", "r²SCAN+rVV10": 5.73, "r²SCAN": 5.39, "PBEsol": 6.69, "LDA": 6.14, "HSE06": 5.58}, {"member": "GaN", "note": "Its own record lists a doubt. In PBEsol and LDA the wurtzite phase's gap is under 0.6 eV, where a functional's error in the gap can weigh heavily on the responses.", "r²SCAN+rVV10": 4.72, "r²SCAN": 4.45, "PBEsol": 4.85, "LDA": 4.82, "HSE06": 4.51}, {"member": "Al0.75Sc0.25N", "r²SCAN+rVV10": 18.6, "r²SCAN": 17.25, "HSE06": 17.78}, {"member": "Al0.67Sc0.33N", "note": "No value in r²SCAN+rVV10. It had 1 of its 24 columns turn over."}], "agreement": {"margin": 0.05, "all methods": {"on_each_member's_sign": {"agree": 3, "disagree": 0}, "on_each_pair's_order": {"agree": 3, "disagree": 0}}, "r²SCAN against r²SCAN+rVV10": {"on_each_member's_sign": {"agree": 3, "disagree": 0}, "on_each_pair's_order": {"agree": 3, "disagree": 0}, "mean_difference": -0.653, "mean_absolute_difference_as_percent_of_the_mean_size": 6.7, "mean_absolute_difference_in_changes_between_members_as_percent_of_their_mean_size": 7.8}, "HSE06 against r²SCAN+rVV10": {"on_each_member's_sign": {"agree": 3, "disagree": 0}, "on_each_pair's_order": {"agree": 3, "disagree": 0}, "mean_difference": -0.393, "mean_absolute_difference_as_percent_of_the_mean_size": 4.1, "mean_absolute_difference_in_changes_between_members_as_percent_of_their_mean_size": 4.8}, "PBEsol against r²SCAN+rVV10": {"on_each_member's_sign": {"agree": 2, "disagree": 0}, "on_each_pair's_order": {"agree": 1, "disagree": 0}, "mean_difference": 0.545, "mean_absolute_difference_as_percent_of_the_mean_size": 10.4, "mean_absolute_difference_in_changes_between_members_as_percent_of_their_mean_size": 82.2}, "LDA against r²SCAN+rVV10": {"on_each_member's_sign": {"agree": 2, "disagree": 0}, "on_each_pair's_order": {"agree": 1, "disagree": 0}, "mean_difference": 0.255, "mean_absolute_difference_as_percent_of_the_mean_size": 4.9, "mean_absolute_difference_in_changes_between_members_as_percent_of_their_mean_size": 30.7}}}, {"quantity": "the wurtzite phase's thickness coupling kt², in %", "methods_and_checks": [{"for": ["AlN", "Al0.75Sc0.25N", "Al0.67Sc0.33N"], "about": "DFT, for one domain at 0 K, from structures that the learned potential PET-MAD proposed. Each functional has its own relaxations. Against measurements, the coupling of stress-free cells in r²SCAN+rVV10 had errors of −4 to +94% (7 values) in AlN and its alloys."}, {"for": ["GaN"], "about": "DFT, for one domain at 0 K, from structures that the learned potential PET-MAD proposed. Each functional has its own relaxations. This quantity wasn't checked against measurements in GaN."}], "members": [{"member": "AlN", "r²SCAN+rVV10": 5.5, "r²SCAN": 4.9, "PBEsol": 6.2, "LDA": 5.4, "HSE06": 5.3}, {"member": "GaN", "note": "Its own record lists a doubt. In PBEsol and LDA the wurtzite phase's gap is under 0.6 eV, where a functional's error in the gap can weigh heavily on the responses.", "r²SCAN+rVV10": 4.6, "r²SCAN": 4.1, "PBEsol": 4.3, "LDA": 4.6, "HSE06": 4.5}, {"member": "Al0.75Sc0.25N", "r²SCAN+rVV10": 23.6, "r²SCAN": 21.1, "HSE06": 22.6}, {"member": "Al0.67Sc0.33N", "note": "No value in r²SCAN+rVV10. It had 1 of its 24 columns turn over."}], "agreement": {"margin": 0.15, "all methods": {"on_each_member's_sign": {"agree": 3, "disagree": 0}, "on_each_pair's_order": {"agree": 3, "disagree": 0}}, "r²SCAN against r²SCAN+rVV10": {"on_each_member's_sign": {"agree": 3, "disagree": 0}, "on_each_pair's_order": {"agree": 3, "disagree": 0}, "mean_difference": -1.2, "mean_absolute_difference_as_percent_of_the_mean_size": 10.7, "mean_absolute_difference_in_changes_between_members_as_percent_of_their_mean_size": 10.5}, "HSE06 against r²SCAN+rVV10": {"on_each_member's_sign": {"agree": 3, "disagree": 0}, "on_each_pair's_order": {"agree": 3, "disagree": 0}, "mean_difference": -0.433, "mean_absolute_difference_as_percent_of_the_mean_size": 3.9, "mean_absolute_difference_in_changes_between_members_as_percent_of_their_mean_size": 4.7}, "PBEsol against r²SCAN+rVV10": {"on_each_member's_sign": {"agree": 2, "disagree": 0}, "on_each_pair's_order": {"agree": 1, "disagree": 0}, "mean_difference": 0.2, "mean_absolute_difference_as_percent_of_the_mean_size": 9.9, "mean_absolute_difference_in_changes_between_members_as_percent_of_their_mean_size": 111.1}, "LDA against r²SCAN+rVV10": {"on_each_member's_sign": {"agree": 2, "disagree": 0}, "on_each_pair's_order": {"agree": 1, "disagree": 0}, "mean_difference": -0.05, "mean_absolute_difference_as_percent_of_the_mean_size": 1.0, "mean_absolute_difference_in_changes_between_members_as_percent_of_their_mean_size": 11.1}}}, {"quantity": "the wurtzite phase's C33, in GPa", "methods_and_checks": [{"for": ["AlN", "Al0.75Sc0.25N", "Al0.67Sc0.33N"], "about": "DFT, for one domain at 0 K, from structures that the learned potential PET-MAD proposed. Each functional has its own relaxations. Against measurements, the stiffness of stress-free cells in r²SCAN+rVV10 had errors of −16 to +14% (19 values) in AlN and its alloys."}, {"for": ["GaN"], "about": "DFT, for one domain at 0 K, from structures that the learned potential PET-MAD proposed. Each functional has its own relaxations. Against measurements, the stiffness of stress-free cells in r²SCAN+rVV10 had errors of −2 to +5% (5 values) in GaN."}], "members": [{"member": "AlN", "r²SCAN+rVV10": 222.0, "r²SCAN": 225.0, "PBEsol": 198.0, "LDA": 200.0, "HSE06": 220.0}, {"member": "GaN", "note": "Its own record lists a doubt. In PBEsol and LDA the wurtzite phase's gap is under 0.6 eV, where a functional's error in the gap can weigh heavily on the responses.", "r²SCAN+rVV10": 239.0, "r²SCAN": 238.0, "PBEsol": 225.0, "LDA": 240.0, "HSE06": 240.0}, {"member": "Al0.75Sc0.25N", "r²SCAN+rVV10": 148.0, "r²SCAN": 149.0, "HSE06": 150.0}, {"member": "Al0.67Sc0.33N", "note": "No value in r²SCAN+rVV10. It had 1 of its 24 columns turn over."}], "agreement": {"margin": 1.5, "all methods": {"on_each_member's_sign": {"agree": 3, "disagree": 0}, "on_each_pair's_order": {"agree": 3, "disagree": 0}}, "r²SCAN against r²SCAN+rVV10": {"on_each_member's_sign": {"agree": 3, "disagree": 0}, "on_each_pair's_order": {"agree": 3, "disagree": 0}, "mean_difference": 1.0, "mean_absolute_difference_as_percent_of_the_mean_size": 0.8, "mean_absolute_difference_in_changes_between_members_as_percent_of_their_mean_size": 4.4}, "HSE06 against r²SCAN+rVV10": {"on_each_member's_sign": {"agree": 3, "disagree": 0}, "on_each_pair's_order": {"agree": 3, "disagree": 0}, "mean_difference": 0.333, "mean_absolute_difference_as_percent_of_the_mean_size": 0.8, "mean_absolute_difference_in_changes_between_members_as_percent_of_their_mean_size": 4.4}, "PBEsol against r²SCAN+rVV10": {"on_each_member's_sign": {"agree": 2, "disagree": 0}, "on_each_pair's_order": {"agree": 1, "disagree": 0}, "mean_difference": -19.0, "mean_absolute_difference_as_percent_of_the_mean_size": 8.2, "mean_absolute_difference_in_changes_between_members_as_percent_of_their_mean_size": 58.8}, "LDA against r²SCAN+rVV10": {"on_each_member's_sign": {"agree": 2, "disagree": 0}, "on_each_pair's_order": {"agree": 1, "disagree": 0}, "mean_difference": -10.5, "mean_absolute_difference_as_percent_of_the_mean_size": 5.0, "mean_absolute_difference_in_changes_between_members_as_percent_of_their_mean_size": 135.3}}}]}